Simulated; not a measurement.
{"formula": "YInSn", "space_group": "Cmcm", "property": "optical response and colour of a metal", "method": {"name": "r²SCAN", "program": "dft", "known_error": "In our tests on 21 metals, its reflectance near 633 nm missed the measured one by 4 percentage points in the median, but by 19 to 28 in copper, TiN and AuAl₂, and in an earlier test by 38 in VN."}, "notes": ["The spectrum is that of independent particles, without local fields or spin–orbit coupling. The free electrons' damping isn't calculated, but taken as 0.1 eV. The transitions between bands are smeared by 0.1 eV, and their lifetimes, which would smooth peaks and dips, are left out.", "A reflectance is a flat surface's at normal incidence, and the colour is that of its mirror reflection in daylight. They and ε are means over polarisations. The film is free-standing and has that mean ε, and the sunlight is AM1.5G. The sphere is far smaller than the wavelength, and a value for a range is a mean over photon energy.", "The lowest plasmon is taken as the first energy at which ε₁ rises through zero with an ε₂ under 2, or under 5 if that zero is sharp. The strongest peak of energy loss can lie far higher. Over 8 eV ε₁ often grazes zero, so the plasmon can be many eV wide, and another zero could have counted. Its energy hasn't been tested against measurement."], "values": {"unscreened_plasma_energy_of_free_electrons_eV": 4.85, "least_unscreened_plasma_energy_over_polarisations_eV": 4.01, "polarisation_of_plasmon_and_onset": "along c", "lowest_plasmon_eV": 13.03, "interband_onset_eV": null, "reflectance_percent": {"450 nm": 56, "550 nm": 57, "633 nm": 59, "650 nm": 60}, "permittivity_at_633_nm": {"ε1": -5.5, "ε2": 20}, "interband_ε2": {"0.5 eV": 72, "0.75 eV": 46, "1 eV": 39, "1.25 eV": 29, "1.5 eV": 26, "2 eV": 19, "3 eV": 14, "5 eV": 6.7}, "plasmonic_quality_−ε1/ε2_at_633_nm": 0.28, "colour_CIELAB": {"L*": 80, "a*": 0, "b*": 2, "C*": 2}, "sunlight_absorbed_by_an_opaque_piece_percent": 36, "daylight_through_a_10_nm_film_percent": 23, "width_of_hyperbolic_range_eV": 0.0, "absorption_of_a_small_sphere_in_water_um2_per_um3": {"400 to 700 nm": 16, "700 to 1350 nm": 4.9}, "mean_interband_ε2_from_800_to_2500_nm": 39}, "structure": {"cell": {"a": 4.482, "b": 16.129, "c": 4.327}, "sites": [["Y", "4c", 0, 0.0918, 0.25], ["In", "4c", 0, 0.7436, 0.25], ["Sn", "4c", 0, 0.4307, 0.25]], "relaxed_in": "r²SCAN", "starting_structure": "a calculated one from the Alexandria database"}, "ground_state": {"method": "r²SCAN", "program": "dft", "energy_above_hull_meV_per_atom": 44, "magnetic_order": "none"}, "notes_on_the_results": {"notes": ["The free electrons' plasma energy is 4.85 eV (4.1 along a, 4.0 along b and 6.1 along c). The plasmon is given for light polarised along c, where the crystal conducts best. With the transitions between bands, the lowest plasmon lies at 13.03 eV, where that polarisation's ε₁ rises through zero and ε₂, with the free electrons' part, is 0.18.", "For light polarised along c, the ε₂ of the transitions between bands is already over 1 at 0.3 eV, the lowest energy that is looked at, so no onset is given. A clear window, in which it stays under 1 just above the plasmon, is looked for only where the plasmon lies under 5 eV.", "At 633 nm, by axis, ε is −2.1 + 20i along a, −11 + 22i along b and −3.3 + 18i along c. Depending on the polarisation, it reflects 56% along a, 66% along b and 56% along c, a contrast of 11 points by the unrounded values.", "The absorption of a small sphere of it in water has no strong, clear peak between 0.5 and 5 eV, but rises to 80 μm² per μm³ by 5 eV. The sphere's plasmon needs ε₁ near −3.5 and a small ε₂.", "From 2.87 eV to 3.11 eV, ε₁ is negative for one polarisation and positive for another. But to count as hyperbolic it has to be larger in size than ε₂ in both, and no such range is 0.05 eV wide. Within that stretch it comes nearest at 3.00 eV, where ε is 0.40 + 15i along a, −3.0 + 16i along b and −6.4 + 13i along c."]}, "run_times": {"this_property": ["r²SCAN single point with independent-particle optics (6 atoms, 400 k-points, 100-point k-mesh for the optics, 94 bands, k·p interpolation between the k-points): 66 s on 4 vCPUs (AMD EPYC)."]}}